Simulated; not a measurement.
{"series": "Substitutional Fe at the 90° Shockley partial (single period) in diamond-cubic elements", "what_changes": "the host", "about": "These values are gathered from the members' own records, and the series may have further members that aren't given here. A pair of members is compared in the methods that have both. The methods disagree on it if two put it in opposite orders, each by more than any stated margin, and it's otherwise too close to tell if one is within that margin. Signs are counted likewise. A percentage is null where the mean size is within the margin. Agreement between methods doesn't show that they're right.", "quantities": [{"quantity": "the binding energy at the best place found, with the Fermi level at mid-gap unless a note says otherwise, in eV (positive for attraction)", "methods_and_checks": ["Plane-wave PAW DFT, on periodic arrays of dislocations 1 to 4 nm apart. r²SCAN relaxed the structures, and the other methods are single points. This kind of calculation missed its small check against measurements. In Si, r²SCAN binds neutral O 44% and neutral B 90% more strongly than measured, and neutral Au 53% more weakly, though measurements average over sites. A weaker check of sites, mostly against images of nitride alloys, passed with 9 of 10: in eight cases in GaN, AlN and diamond (four from one experiment) r²SCAN puts the solute on the observed side of the core, as its size alone would, and in GaN it picks the dislocation that gathers more Al, but not the one that gathers more Mg. Binding energies in other hosts, and the charge levels, are unchecked."], "members": [{"member": "Si", "note": "Its charge is 0 at the core and −1 in the perfect crystal. Its record lists doubts.", "r²SCAN": 1.36, "HSE06": 1.3, "dielectric-dependent r²SCAN hybrid": 1.25}, {"member": "Ge", "note": "Its charge is −1 at the core and −1 in the perfect crystal. Its record lists doubts.", "r²SCAN": 0.82, "HSE06": 0.95, "dielectric-dependent r²SCAN hybrid": 0.8}], "agreement": {"margin": 0.03, "all methods": {"on_each_member's_sign": {"agree": 2, "disagree": 0}, "on_each_pair's_order": {"agree": 1, "disagree": 0}}, "HSE06 against r²SCAN": {"on_each_member's_sign": {"agree": 2, "disagree": 0}, "on_each_pair's_order": {"agree": 1, "disagree": 0}, "mean_difference": 0.035, "mean_absolute_difference_as_percent_of_the_mean_size": 8.7, "mean_absolute_difference_in_changes_between_members_as_percent_of_their_mean_size": 35.2}, "dielectric-dependent r²SCAN hybrid against r²SCAN": {"on_each_member's_sign": {"agree": 2, "disagree": 0}, "on_each_pair's_order": {"agree": 1, "disagree": 0}, "mean_difference": -0.065, "mean_absolute_difference_as_percent_of_the_mean_size": 6.0, "mean_absolute_difference_in_changes_between_members_as_percent_of_their_mean_size": 16.7}}}]}